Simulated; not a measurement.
{"step": "SiH3F* → SiH3* + F*", "face": "hexagonal MoSi₂(10-11)", "about": "Part of a network of reactions for the thermal atomic layer deposition of MoSi2 on itself. The slab was cut from the crystal at rev-vdW-DF2's lattice (a = 4.612, c = 6.600 Å), and is 6.8 Å thick, with its lowest 45% of atoms held and Si outermost. In rev-vdW-DF2 it had the lowest surface energy, by only 0.7%, of 24 endings of 6 low-index faces that aren't polar, each in its smallest cell, at chemical potentials midway between those of the film's equilibria with its two neighbouring solids. In rev-vdW-DF2's tests of this slab with Cl, CO and an adatom, a finer k-mesh than the energies' moved an energy of adsorption by up to 0.02 eV (1.5%), a wider cell (where the site was the same) by 0.02 eV (1.3%), and more held layers by 0.03 eV (2.0%), where the percentages are of those energies' mean size. The solid MoSi2 of a cycle's reactions is the usual form, against which this one's static energy is +0.028 eV an atom in rev-vdW-DF2. The film is taken to be this form of the crystal, though it may grow in another, or be amorphous.", "method": "Plane-wave PAW DFT in our DFT code. rev-vdW-DF2 made the structures and vibrations, from starts that learned potentials proposed, and r²SCAN+rVV10, optB88-vdW and RPBE are single points on those structures. optB88-vdW is close kin to rev-vdW-DF2, so their agreement shows little, and RPBE has no dispersion, so it binds large fragments too weakly. A star marks what is adsorbed. Each fragment is alone in its cell on a clean face, where a film that grows is crowded and rough. Energies are electronic, with no zero-point energy unless they say so. The slab is Mo18Si42, with its lowest 27 atoms held, in a cell of 1.07 nm² by 25 Å, with a dipole correction. Its k-mesh is 2×2 shifted for structures and 3×3 for energies, which are extrapolated from a Gaussian smearing of 0.2 eV. Each energy had a search for lower electronic states. rev-vdW-DF2's also tested for a magnet, and the other methods have spin only where it found one. Wavenumbers are with the slab held still, so by the reduced mass the stretch of a bond to one of its atoms is too low, by up to about half where that atom is much the lighter. Reactants and products are each at their lowest found, and apart, from runs that aren't among those timed here. For a metal complex that any cycle doses, a whole silane, H2, O2, O3 and N2O, that is only among the forms in which it lands from the gas. Free molecules and solids were relaxed in rev-vdW-DF2 too, in cells and meshes of their own, and each method has one cutoff for them and the slab. Atoms count as bonded within 1.22 times the sum of their covalent radii plus 0.1 Å, and hollows of different stacking aren't told apart.", "search": "The learned potential PET-MAD began 18 scans and 40 guesses with the bonds half made, and refined the lowest, which it also tried at 24 other places. Another learned potential climbed from 32 copies of the lowest tops. DFT tried 2 of the lowest paths, and a lower one may exist. Moves between sites and conformers are taken to be faster than the step. One calculator jumped between all these structures, which is the likely cause of any warning on its trajectory's energy.", "known_errors": ["Against 15 barriers of small molecules on Ru, Rh, Ir and NiAl, derived from measurements (three are those of functionals that match molecular beams, one of them RPBE), the mean absolute error was 0.41 eV (46% of the mean size) in rev-vdW-DF2, 0.50 (55%) in r²SCAN+rVV10, 0.35 (39%) in optB88-vdW and 0.16 (18%) in RPBE. On average rev-vdW-DF2 put the 7 from the gas 0.56 eV (77%) too low, the 5 splittings on the surface 0.29 eV (31%) too low and the 3 recombinations 0.28 eV (22%) too high. In rev-vdW-DF2, 29 differences between them of over 0.2 eV (0.87 on average) were 58% off, and 86% had the right sign. So rev-vdW-DF2 missed our pass mark (0.2 eV and 25%, with differences under 50% off and 85% right in sign). RPBE met it. Trends between faces are barely tested. No measured case had a halogen, a precursor or a large ligand, or was on Mo or a silicide.", "A random 162 steps were searched again on PET-MAD alone, about three times as hard and from another seed. In rev-vdW-DF2 its top was over 0.1 eV lower (about 14% of a typical barrier) in 24, and that much higher in 11. Only 10 of the lower ones were converged saddles that lead to the products, and those were at most 0.5 eV lower.", "As a test of the program alone, VASP made r²SCAN+rVV10 single points on the same structures for 1099 steps of smaller fragments without spin. Its barriers differed from our DFT code's by a mean 0.004 eV (0.6% of their mean size), and by at most 0.03."], "outcome": "The top is a saddle that was converged on DFT's forces, with a negative curvature along its mode. DFT relaxations from its two sides gave the structures before and after it. Those could stop at 0.05 eV/Å, so either may be a shelf and no true minimum.", "top_above_the_reactants_eV": {"rev-vdW-DF2": 0.79, "r²SCAN+rVV10": 0.76, "optB88-vdW": 0.84, "RPBE": 0.98, "range": "0.22 eV, 26% of their mean size (0.08 eV without RPBE)"}, "top_above_the_free_molecule_eV": {"rev-vdW-DF2": 0.52, "r²SCAN+rVV10": 0.5, "optB88-vdW": 0.53, "RPBE": 1.08, "range": "0.58 eV, 88% of their mean size (0.03 eV without RPBE)", "signs": "agree"}, "reaction_energy_eV": {"rev-vdW-DF2": -0.66, "r²SCAN+rVV10": -0.85, "optB88-vdW": -0.55, "RPBE": -0.37, "range": "0.48 eV, 79% of their mean size (0.30 eV without RPBE)", "signs": "agree"}, "rates": {"about": "By transition-state theory, at kT/h over the highest in free energy of the top and the two sides, with no tunnelling, diffusion or count of equivalent paths. Where two fragments meet, a constant is per site, and is to be multiplied by both coverages. The adsorbate's atoms vibrate harmonically on a rigid slab, with imaginary modes and those under 50 cm⁻¹ raised to that, which understates the entropy of what is loosely bound.", "°C": [200, 300, 400], "forward": {"rev-vdW-DF2_zero_point_change_to_the_top_eV": -0.02, "rev-vdW-DF2_prefactor_over_the_top_at_300_°C_per_s": "2.1e+11", "log10_rate_constant_per_s": {"rev-vdW-DF2": [3.2, 4.6, 5.6], "r²SCAN+rVV10": [3.5, 4.8, 5.8], "optB88-vdW": [2.7, 4.2, 5.3], "RPBE": [1.1, 2.9, 4.2], "range": [2.4, 1.9, 1.6], "range_without_RPBE": [0.8, 0.6, 0.5]}}, "backward": {"rev-vdW-DF2_zero_point_change_to_the_top_eV": 0.03, "rev-vdW-DF2_prefactor_over_the_top_at_300_°C_per_s": "1.2e+13", "log10_rate_constant_per_s": {"rev-vdW-DF2": [-2.7, 0.1, 2.0], "r²SCAN+rVV10": [-4.5, -1.4, 0.8], "optB88-vdW": [-2.1, 0.6, 2.5], "RPBE": [-1.7, 0.9, 2.7], "range": [2.8, 2.3, 1.9], "range_without_RPBE": [2.4, 2.0, 1.7]}}, "from_the_gas": {"about": "Of an ideal gas that is trapped at every collision, and then either leaves or takes this step, on 15 sites a nm².", "collisions_per_site_and_s_at_10_Pa": [11000.0, 10000.0, 9600.0], "log10_chance_per_collision": {"rev-vdW-DF2": [-9.2, -8.0, -7.2], "r²SCAN+rVV10": [-8.9, -7.8, -7.0], "optB88-vdW": [-9.2, -8.1, -7.2], "RPBE": [-15.1, -13.0, -11.4], "range": [6.2, 5.2, 4.4], "range_without_RPBE": [0.3, 0.3, 0.2]}}}, "in_rev-vdW-DF2": {"apart": {"SiH3F*": "no bond to the slab", "F*": "F to 1 Si", "SiH3*": "Si to 1 Mo and 1 Si; H to 1 Mo"}, "along_the_path": {"before": {"eV_against_the_top_on_the_structures_mesh": -0.75, "parting_F1–Si2_Å": 1.62, "bonded": "no bond to the slab"}, "top": {"eV_against_the_top_on_the_structures_mesh": 0.0, "parting_F1–Si2_Å": 1.87, "bonded": "F to 1 Si; Si to 1 Si"}, "after": {"eV_against_the_top_on_the_structures_mesh": -1.18, "parting_F1–Si2_Å": 3.46, "bonded": "F to 1 Si; Si to 1 Si"}}, "at_the_top": {"bonds_to_the_slab_Å": {"F1–Si(s)": [1.87], "Si2–Si(s)": [2.79]}, "own_bonds_Å": {"F1–Si2": 1.87, "Si2–H3": 1.48, "Si2–H4": 1.5, "Si2–H5": 1.49}, "bader_charge_e": -0.32, "bader_charges_e": {"F1": -0.92, "Si2": 2.53, "H3": -0.64, "H4": -0.64, "H5": -0.65}, "work_function_eV": {"clean": 5.07, "with_it": 4.86}, "largest_move_of_a_slab_atom_Å": 0.08, "wavenumbers_cm-1": "280i 57 106 119 192 274 322 546 668 868 877 1014 2107 2141 2198", "structure_Å": "F1 0.00 0.00 1.26; Si2 1.24 -1.00 2.25; H3 0.28 -1.83 3.03; H4 2.57 -1.65 2.10; H5 1.54 0.29 2.94; Si(s) -0.43 -0.12 -0.55; Si(s) 0.75 -2.54 -0.02"}}, "notes": ["SiH3F* is taken as it lands from the gas, with no full bond from its Si to the slab. A form with one may be much lower, and may be the one in which it lands on another face.", "In RPBE the reactant lies above the free molecule at this structure, so that method's rates here mean little."], "run_times": ["a search for a fragment's poses with the learned potential PET-MAD (65 atoms): 157 s on 16 vCPUs (AMD EPYC).", "a search for a step's saddles with the learned potential PET-MAD (65 atoms): 1,513 s on 16 vCPUs (Intel Xeon).", "rev-vdW-DF2 search for a saddle and its ends in our DFT code, with the learned potential PET-MAD choosing the steps (65 atoms): 662 s on 16 vCPUs (Intel Xeon).", "rev-vdW-DF2 relaxation of a slab in our DFT code (60 atoms): 35 s on 16 vCPUs (Intel Xeon).", "rev-vdW-DF2 single point on a slab in our DFT code, with a search for lower electronic states, 3 runs (60 to 65 atoms): 21 to 505 s each on 16 vCPUs (AMD EPYC, Intel Xeon).", "r²SCAN+rVV10 single point on a slab in our DFT code, with a search for lower electronic states, 2 runs (60 to 65 atoms): 66 to 94 s each on 16 vCPUs (AMD EPYC, Intel Xeon).", "optB88-vdW single point on a slab in our DFT code, with a search for lower electronic states, 2 runs (60 to 65 atoms): 25 to 38 s each on 16 vCPUs (AMD EPYC, Intel Xeon).", "RPBE single point on a slab in our DFT code, with a search for lower electronic states, 2 runs (60 to 65 atoms): 33 to 34 s each on 16 vCPUs (AMD EPYC, Intel Xeon).", "searches for saddles and their ends with a learned potential, and not DFT (65 atoms): 13 s on one shared H100.", "rev-vdW-DF2 force constants of an adsorbate by finite differences in our DFT code (65 atoms): 248 s on 16 vCPUs (AMD EPYC)."]}